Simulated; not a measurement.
{"formula": "Cs2KFeF6", "space_group": "Fm-3m", "property": "relaxed structure and formation energy", "method": {"name": "r²SCAN+U (U = 2.5 eV on Fe)", "program": "dft", "known_error": "On oxides and halides with a U in our tests, it missed measured formation enthalpies by 0.03 eV per atom and volumes by 1% on average. Its competing phases and elements may have used one too. Put on one zero, their energies agreed within 0.13 meV per atom in nine of ten, but about one magnetic run in fifty ended in another state."}, "notes": ["A learned potential took the relaxation's first steps, and DFT finished it. No distortion of lower symmetry was looked for, except any that an order of spins or orbitals brings, so the crystal may be unstable against one.", "The hull is built from a list of measured and predicted phases of these elements, in the same method. Most of those were relaxed by a learned potential and then loosely by DFT, which in a few left the potential's cell as it was.", "The energies of the metals with a U, and of O₂, F₂ and Cl₂, each have a shift that is fitted to measured formation enthalpies.", "In our tests on fluorides of Cr and Co, the method favoured the metal's higher valence by about 0.2 eV per metal atom, which bears on the energy above the hull.", "The formation energy is relative to bcc Cs, bcc K, Fe's fitted energy and F₂'s fitted energy.", "Our list of phases has no other structure of this formula, so none was compared.", "In our tests on five chlorides and bromides, the gap in r²SCAN with a U was up to 1.5 eV too narrow. We have tested no fluoride, whose gap may be several eV too narrow.", "r²SCAN+U can choose the wrong magnetic order, or give one to a crystal that really has none."], "caution": "Some of these results are doubtful; see the notes after them.", "values": {"formation_energy_eV_per_atom": -2.975, "energy_above_hull_meV_per_atom": 0, "band_gap_eV": 3.98, "gap_is_direct": false, "least_direct_gap_eV": 4.9, "density_g_per_cm3": 4.26, "volume_Å3_per_atom": 18.49, "magnetic_order": "ferromagnetic", "kind_of_order_is_decided_in_this_method": false, "net_moment_μB_per_formula_unit": 5.0, "dimensions_of_bonding": 3, "is_polar": false, "nearest_neighbours_Å": {"Fe–F": 1.95, "K–F": 2.57, "Cs–F": 3.21}, "neighbours": {"Cs": "12 F at 3.21 Å [CsF₁₂ cuboctahedron]", "K": "6 F at 2.57 Å [KF₆ octahedron]", "Fe": "6 F at 1.95 Å [FeF₆ octahedron]", "F": "1 Fe at 1.95 Å, 1 K at 2.57 Å and 4 Cs at 3.21 Å"}, "shortest_distances_of_other_pairs_Å": {"Cs–K": 3.92, "Cs–Fe": 3.92}, "lowest_mixture_of_other_formulas": [{"formula": "Cs3FeF6", "space_group": "P2_1/c", "share_of_atoms": 0.667, "formation_energy_eV_per_atom": -2.923, "structure_is_by_analogy": true}, {"formula": "K3FeF6", "space_group": "P2_1/c", "share_of_atoms": 0.333, "formation_energy_eV_per_atom": -2.945, "structure_is_by_analogy": true}], "energy_above_that_mixture_meV_per_atom": -45}, "structure": {"cell": {"a": 9.044}, "sites": [["Cs", "8c", 0.25, 0.25, 0.25], ["K", "4a", 0, 0, 0], ["Fe", "4b", 0.5, 0.5, 0.5], ["F", "24e", 0.2844, 0, 0]], "relaxed_in": "r²SCAN+U (U = 2.5 eV on Fe)", "before_relaxation": {"source": "a calculated one from the Materials Project", "space_group": "Fm-3m", "cell": {"a": 9.208}, "sites": [["Cs", "8c", 0.25, 0.25, 0.25], ["K", "4a", 0, 0, 0], ["Fe", "4b", 0.5, 0.5, 0.5], ["F", "24e", 0.2855, 0, 0]]}}, "notes_on_the_results": {"notes": ["Another state ties with parallel spins, which are shown by convention.", "The lowest orders that were compared lie within 1 meV per magnetic atom of each other, so in this method the crystal would order only below about 10 K, if at all, unless other pairs of spins couple more strongly.", "The relaxed crystal is itself among the listed phases, one from the Materials Project, and the Materials Project or the COD lists a sample in its space group.", "The magnetic order is undecided, since the lowest states are too close to rank with confidence.", "The gap depends on the order: in r²SCAN+U and on the same k-points, another state, with opposed spins and no net moment, has a gap that is 0.09 eV wider.", "Occupations of the d shells' natural orbitals, out of 1 for each spin, with U = 2.5 eV on Fe: Fe, majority 0.99 × 5 and minority 0.21 × 2, 0.08 × 3.", "The band gap runs from the top of the valence bands at L in the majority spin to the bottom of the conduction bands at X in the other. The least direct gap within one spin lies at X."]}, "run_times": {"relaxation_and_ground_state": ["r²SCAN+U single point, 6 runs (spin-polarised): from 7 s (10 atoms, 4×4×4 k-mesh) to 12 s (20 atoms, 32 k-points, light settings) on 4 vCPUs (AMD EPYC), summing to 54 s.", "r²SCAN+U single point (20 atoms, 108 k-points, spin-polarised): 9 s on 16 vCPUs (AMD EPYC).", "r²SCAN+U relaxation (10 atoms, 4×4×4 k-mesh, spin-polarised, 5 steps): 15 s on 4 vCPUs (AMD EPYC).", "r²SCAN+U single point (10 atoms, 4×4×4 k-mesh, light settings): 3 s on 4 vCPUs (AMD EPYC).", "r²SCAN+U single point with band energies, 3 runs (10 atoms, 6×6×6 k-mesh, spin-polarised): from 13 s (bands at 20 k-points) to 17 s (bands at 32 k-points) on 4 vCPUs (AMD EPYC), summing to 43 s.", "Together these used 10 vCPU-minutes."]}}